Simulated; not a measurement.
{"formula": "Ba3Fe(BO3)3", "space_group": "R-3", "property": "effective masses", "method": {"name": "r²SCAN+U without spin–orbit coupling or phonons, as the bare bands' conductivity masses, averaged over each edge's carriers at 300 K", "program": "The DFT code and BoltzTraP2 26.3.1"}, "notes": ["A carrier's mass is the harmonic mean over directions.", "The distance to the next band is the least at one k-point, among the states within 0.1 eV of the edge.", "A density-of-states mass is that of one band with both spins which would hold as many carriers.", "The moments are held in their order, which a real crystal may have lost at 300 K. Another order, even of nearly the same energy, can halve or double a heavy mass.", "Values are capped at 50 mₑ. A heavier mass is only rough, and the interpolation's noise can make it far too light.", "These masses can depend strongly on the U, and with the same U two codes differed by a quarter in one of our tests. Real carriers in such a crystal may hop as small polarons, which are left out.", "Coordinates of k are in the reciprocal axes of the conventional cell.", "The remaining notes are on the crystal's structure and ground state.", "In our tests on oxides, the gap in r²SCAN with a U missed measured ones by 0.5 eV on average, and was about as often too wide as too narrow.", "r²SCAN+U can choose the wrong magnetic order, or give one to a crystal that really has none."], "caution": "Some of these results are doubtful; see the notes after them.", "values": {"electron_mass_mₑ": "over 50", "electron_masses_by_direction_mₑ": {"in the ab plane": "over 50", "along c": "over 50"}, "electron_density_of_states_mass_mₑ": 25, "effective_density_of_conduction_states_at_300_K_per_cm3": 3.1e+21, "conduction_bottom_at": "zone-boundary point k = (0.5, 0, 0.5)", "distance_to_the_next_conduction_band_of_its_spin_eV": 0.0, "distance_to_the_conduction_bottom_of_the_other_spin_eV": 0.06, "hole_mass_mₑ": 9.9, "hole_masses_by_direction_mₑ": {"in the ab plane": 12, "along c": 7.1}, "hole_density_of_states_mass_mₑ": 8.1, "effective_density_of_valence_states_at_300_K_per_cm3": 5.8e+20, "valence_top_at": "zone-boundary point k = (0.5, 0, 0.5)", "distance_to_the_next_valence_band_of_its_spin_eV": 0.0, "distance_to_the_valence_top_of_the_other_spin_eV": 0.1}, "structure": {"cell": {"a": 12.65, "c": 9.223}, "sites": [["Ba", "18f", 0.0389, 0.4717, 0.3036], ["Fe", "3a", 0, 0, 0], ["Fe", "3b", 0, 0, 0.5], ["B", "18f", 0.0535, 0.1794, 0.2331], ["O", "18f", 0.0134, 0.2572, 0.1898], ["O", "18f", 0.0288, 0.8869, 0.1372], ["O", "18f", 0.0477, 0.1515, 0.3797]], "relaxed_in": "r²SCAN+U (U = 2.5 eV on Fe)", "starting_structure": "a guess, made by putting other elements into another crystal's structure, and relaxing or resizing it with learned potentials"}, "ground_state": {"method": "r²SCAN+U", "program": "dft", "energy_above_hull_meV_per_atom": 0, "magnetic_order": "ferrimagnetic"}, "notes_on_the_results": {"notes": ["Electrons, whose edge lies at the zone-boundary point k = (0.5, 0, 0.5): 140 mₑ in the ab plane and 280 along c, with a harmonic mean of 170. Their density-of-states mass, that of one band with both spins which would hold as many carriers as all their valleys do, is 24.8 mₑ. At the edge's own wavevector, the next band of its spin lies 0.02 eV higher. Among the states within 0.1 eV of the edge, that vertical distance falls to zero. The other spin's edge lies about 0.06 eV higher.", "The remaining notes are on the crystal's structure and ground state.", "Its opposed Fe moments are equal, as in an antiferromagnet, and it counts as ferrimagnetic only because no symmetry relates their sites."], "on_the_method": {"known_error": "We have no test on magnets or on bands as narrow as its electrons' and holes', whose masses depend strongly on the functional and the U, and whose real carriers often hop as small polarons."}}, "run_times": {"this_property": ["r²SCAN+U single point with band energies, 5 runs (32 atoms, 128 k-points, spin-polarised): from 33 s (bands at 30 k-points) to 1.9 min (bands at 320 k-points) on 16 vCPUs (AMD EPYC), summing to 6.2 min.", "BoltzTraP2, band interpolation and Boltzmann transport (32 atoms, 16 bands, 250 irreducible k-points): 6 s on 4 vCPUs (AMD EPYC).", "Together these used 1.7 vCPU-hours."]}}